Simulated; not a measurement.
{"formula": "MgCu5Ga7", "space_group": "Imm2", "property": "plasma frequency and Fermi velocity", "method": {"name": "r²SCAN", "program": "The DFT code and BoltzTraP2 26.3.1", "known_error": "In our tests on 28 metals, its plasma frequencies missed the measured ones by 13% in the median and were mostly too high, most of all in the magnets Fe and FeSn, at 1.7 and 2.6 times the measured."}, "notes": ["BoltzTraP2 interpolated the bands from 1245 irreducible k-points. The sums over the Fermi surface are at 300 K, without spin–orbit coupling. The plasma frequency is Drude's, unscreened. All electrons are taken to have one mean free path λ, which isn't calculated. Correlations that make electrons heavier are left out."], "structure": {"cell": {"a": 5.102, "b": 8.752, "c": 8.469}, "sites": [["Mg", "2a", 0, 0, 0], ["Cu", "2b", 0, 0.5, 0.2833], ["Cu", "8e", 0.2476, 0.2517, 0.7731], ["Ga", "2a", 0, 0, 0.3686], ["Ga", "2a", 0, 0, 0.6691], ["Ga", "2b", 0, 0.5, 0.7625], ["Ga", "4d", 0, 0.314, 0.5162], ["Ga", "4d", 0, 0.336, 0.0321]], "relaxed_in": "r²SCAN", "starting_structure": "a calculated one from the Alexandria database"}, "values": {"plasma_frequency_eV": 5.46, "rms_fermi_velocity_1e5_m_per_s": 8.43, "resistivity_times_mean_free_path_1e-16_ohm_m2": 14.8, "lowest_plasma_frequency_eV": 4.68, "highest_plasma_frequency_eV": 5.82, "resistivity_times_mean_free_path_along_best_axis_1e-16_ohm_m2": 13.1, "resistivity_times_mean_free_path_along_worst_axis_1e-16_ohm_m2": 19.0}, "ground_state": {"method": "r²SCAN", "program": "dft", "energy_above_hull_meV_per_atom": 62, "magnetic_order": "none"}, "notes_on_the_results": {"notes": ["The plasma frequency is 5.82 eV along c, 5.79 along a and 4.68 along b, with a root mean square of 5.46. On their own k-mesh, these sums have 0.23 states per eV and atom at the Fermi level.", "The resistivity times λ is 13.1 × 10⁻¹⁶ Ω m² along a, 13.6 along c and 19.0 along b, with a harmonic mean of 14.8."]}, "run_times": {"this_property": ["r²SCAN single point with band energies, 8 runs (13 atoms, 256 k-points): from 14 s (bands at 72 k-points) to 39 s (bands at 623 k-points) on 16 vCPUs, summing to 3.9 min.", "BoltzTraP2, band interpolation and Boltzmann transport, 4 runs (13 atoms, 7 bands): from 10 s (72 irreducible k-points) to 22 s (1,245 irreducible k-points) on 4 vCPUs (AMD EPYC), summing to 58 s.", "Together these used 66 vCPU-minutes."]}}